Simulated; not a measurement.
{"formula": "RbK2NpO5", "space_group": "Immm", "property": "band gap", "method": {"name": "HSE06, without phonons or spin–orbit coupling, but for the values that name the coupling", "program": "dft", "known_error": "In our three tests on gaps that end in an empty f level, HSE06 without spin–orbit coupling lay 0 to 1.1 eV above the measured optical gap."}, "notes": ["HSE06's band edges were sought on its k-mesh, at points where the ground state's bands lie at or near their edges, and where its own levels pointed to a narrower gap. So a place that symmetry doesn't fix is usually taken from those bands, and is only rough.", "The change that spin–orbit coupling makes to the gap is from HSE06 made self-consistent with it.", "Coordinates of k are in the reciprocal axes of the conventional cell."], "structure": {"cell": {"a": 4.338, "b": 6.308, "c": 12.246}, "sites": [["Rb", "2a", 0, 0, 0], ["K", "4j", 0.5, 0, 0.2751], ["Np", "2c", 0.5, 0.5, 0], ["O", "2d", 0.5, 0, 0.5], ["O", "8l", 0, 0.2153, 0.3862]], "relaxed_in": "r²SCAN", "starting_structure": "a calculated one from the Alexandria database"}, "values": {"band_gap_eV": 3.16, "gap_type": "indirect", "valence_top_at": "near k = (0, 0.33, 1)", "conduction_bottom_at": "zone-boundary point k = (0.5, 0, 0.5)", "least_direct_gap_eV": 3.19, "least_direct_gap_at": "near k = (0, 0.33, 1)", "band_gap_with_spin_orbit_eV": 2.64, "least_direct_gap_with_spin_orbit_eV": 2.77}, "ground_state": {"method": "r²SCAN", "program": "dft", "energy_above_hull_meV_per_atom": 0, "band_gap_eV": 1.36, "band_gap_with_spin_orbit_eV": 0.97, "magnetic_order": "none"}, "run_times": {"this_property": ["HSE06 single point with band energies, 2 runs (9 atoms): 29 s (32 k-points, bands at 2 k-points) and 3.0 min (135 k-points, bands at 8 k-points) on 16 vCPUs (Intel Xeon).", "HSE06+SOC single point with band energies (9 atoms, 32 k-points, bands at 2 k-points): 3.7 min on 16 vCPUs (Intel Xeon).", "Together these used 1.9 vCPU-hours."]}}